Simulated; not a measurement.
{"formula": "TlCuZrF7", "space_group": "Cmcm", "property": "electric field gradients and quadrupole couplings", "method": {"name": "r²SCAN+U (U = 3 eV on Cu)", "program": "dft", "known_error": "In our tests on 74 crystals, none a known magnet or with a U, 83 quadrupole couplings lay typically 10% from the measured ones, but small ones can be far off, and in four salts with nearly degenerate d orbitals Fe's Mössbauer splittings were mostly 1.6 to 3 times too large."}, "notes": ["The gradients are for atoms at rest. Vzz is the tensor's principal value of largest size. A coupling is the size of eQVzz/h, for the isotope's tabulated quadrupole moment Q (Stone, IAEA, INDC(NDS)-0833, 2021). A site's number counts its element's sites in the structure's order.", "Spin–orbit coupling is left out, which can move the gradients at and beside Tl. In our tests it moved some heavy elements' by next to nothing, and Bi's in Bi₂Se₃ by over half.", "We haven't compared a gradient at Tl with measurement, so the known error doesn't cover it.", "The gradients are those of the magnetic state, whose order, uneven filling of the orbitals or slight distortion can give a site a gradient or an asymmetry that the structure's symmetry forbids. Where it makes a site's atoms differ, the largest is given. An NQR line leaves out the hyperfine field of that order, which would split it.", "The remaining notes are on the crystal's structure and ground state.", "In our tests on five chlorides and bromides, the gap in r²SCAN with a U was up to 1.5 eV too narrow. We have tested no fluoride, whose gap may be several eV too narrow.", "r²SCAN+U can choose the wrong magnetic order, or give one to a crystal that really has none.", "Where Cu is beyond divalent, the gap and the moments can be false: r²SCAN with a U gave both to LaCuO₃, whose films are paramagnetic metals (Wang et al., arXiv:2504.07369, 2025)."], "caution": "Some of these results are doubtful; see the notes after them.", "structure": {"cell": {"a": 6.415, "b": 11.555, "c": 7.949}, "sites": [["Tl", "4a", 0, 0, 0], ["Cu", "4c", 0, 0.3196, 0.25], ["Zr", "4c", 0, 0.6821, 0.25], ["F", "4c", 0, 0.5066, 0.25], ["F", "8f", 0, 0.3059, 0.0057], ["F", "8g", 0.1963, 0.8354, 0.25], ["F", "8g", 0.196, 0.1349, 0.25]], "relaxed_in": "r²SCAN+U (U = 3 eV on Cu)", "starting_structure": "a calculated one from the Open Quantum Materials Database"}, "values": {"sites": {"Tl": {"Vzz_1e21_V_per_m2": -8.89, "asymmetry": 0.17}, "Cu": {"Vzz_1e21_V_per_m2": -27.0, "asymmetry": 0.44, "Vzz_axis": "along b (towards a neighbouring F)", "isotope": "63Cu", "quadrupole_coupling_size_MHz": 144, "highest_NQR_line_MHz": 74.0}, "Zr": {"Vzz_1e21_V_per_m2": -7.37, "asymmetry": 0.53, "isotope": "91Zr", "quadrupole_coupling_size_MHz": 31.4, "highest_NQR_line_MHz": 8.97}, "F1": {"Vzz_1e21_V_per_m2": 7.93, "asymmetry": 0.91}, "F2": {"Vzz_1e21_V_per_m2": 9.23, "asymmetry": 0.11}, "F3": {"Vzz_1e21_V_per_m2": 7.49, "asymmetry": 0.22}, "F4": {"Vzz_1e21_V_per_m2": -3.92, "asymmetry": 0.68}}}, "ground_state": {"method": "r²SCAN+U", "program": "dft", "energy_above_hull_meV_per_atom": 29, "magnetic_order": "antiferromagnetic"}, "notes_on_the_results": {"notes": ["By Löwdin's projections, Cu's d orbitals hold 9.12 electrons, and dxy + dx²−y² − (dxz + dyz)/2 − dz² is −0.80, with z along the axis of Vzz. These counts move charge from anions to cations, so they compare only between sites with like neighbours, and to about 0.03 electron. A positive imbalance makes Vzz more positive, but uneven p orbitals, which aren't counted, often outweigh it.", "Where the asymmetry is near 1, Vzz's sign and axis say little.", "The remaining notes are on the crystal's structure and ground state.", "The electrons with a U may settle in several states, and this is the lowest that a search found in this cell."]}, "run_times": {"this_property": ["r²SCAN+U single point with electric field gradients (40 atoms, 72 k-points, spin-polarised): 3.3 min on 16 vCPUs (Intel Xeon).", "r²SCAN+U single point (40 atoms, 72 k-points, spin-polarised): 3.8 min on 16 vCPUs (Intel Xeon).", "Together these used 1.9 vCPU-hours."]}}